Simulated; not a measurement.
{"formula": "Ba2GeSb4S10", "space_group": "P4_2/mbc", "property": "orbital make-up of the electronic states", "method": {"name": "r²SCAN+rVV10, with Löwdin's projections of the states", "program": "our DFT code", "known_error": "In our tests on 61 crystals, our DFT code and VASP agreed within 0.05 eV on a centre and 1 point on a share nine times in ten, but another choice of orbitals often changes a share by 10 to 60% of itself, and typically moves a centre by 0.1 eV, or by 0.3 for an early metal's d and 0.7 for a metal's p."}, "notes": ["Our DFT code projects the states on free atoms' orbitals, made orthogonal by Löwdin's method, and our own script averages over energy, so counts and shares are approximate.", "A shell's centre is the mean energy of the middle 80% of its filled states, over all its element's atoms, and its marks are the means around their 10% and 90% points. Its count includes its share of the bonds, so a formally empty shell has one too.", "Energies are from the valence-band top, and states are counted down to −17 eV. A shell may have gaps between its marks, so its centre is a mean and needn't be a level. Weight in a distant band can pull a mark far out, and the centre too.", "The shares of the highest filled and the lowest empty state are means over any states that are degenerate with them. Those within 0.3 eV can differ, since a flatter band nearby can outweigh that state.", "The rest of the states lies in shells that aren't named, such as most elements' outer s, or in no orbital, as between the atoms. Most metals' empty p shells aren't projected on, so their neighbours' counts and shares take in part of that weight.", "The empty d shell of Ba is projected on for the shares, and not for the counts.", "The d shell of Ba is wide enough to take in part of the neighbours' states, so its weight in the filled states can be too high.", "These states are calculated without spin–orbit coupling, which would split Ba 5p and Sb 5p.", "The remaining notes are on the crystal's structure and ground state.", "The gap in r²SCAN+rVV10 is typically 20 to 30% too narrow, by our tests."], "values": {"filled_shells": {"Ba 5p": {"electrons_per_atom": 6.0, "centre_eV": -12.34, "lower_mark_eV": -13.0, "upper_mark_eV": -11.8}, "Ge 4s": {"electrons_per_atom": 1.2, "centre_eV": -10.32, "lower_mark_eV": -14.5, "upper_mark_eV": -6.6}, "Ge 4p": {"electrons_per_atom": 2.2, "centre_eV": null, "lower_mark_eV": null, "upper_mark_eV": -2.8}, "Sb 5s": {"electrons_per_atom": 1.8, "centre_eV": -8.25, "lower_mark_eV": -13.8, "upper_mark_eV": -1.5}, "Sb 5p": {"electrons_per_atom": 2.4, "centre_eV": null, "lower_mark_eV": null, "upper_mark_eV": -1.5}, "S 3p": {"electrons_per_atom": 4.8, "centre_eV": -2.4, "lower_mark_eV": -5.6, "upper_mark_eV": -0.8}}, "shares_within_0.3_eV_of_the_valence_band_top_percent": {"S 3p": 76, "Sb 5s": 12, "Sb 5p": 7, "Ba 5d": 1, "the rest": 3}, "shares_within_0.3_eV_of_the_conduction_band_bottom_percent": {"Sb 5p": 40, "S 3p": 35, "Ge 4s": 10, "Ba 5d": 6, "Sb 5s": 1, "the rest": 8}, "shares_of_the_highest_filled_state_percent": {"S 3p": 76, "Sb 5s": 14, "Sb 5p": 8, "Ba 5d": 1, "the rest": 2}, "shares_of_the_lowest_empty_state_percent": {"Sb 5p": 39, "S 3p": 34, "Ge 4s": 10, "Ba 5d": 8, "Sb 5s": 2, "the rest": 7}}, "structure": {"cell": {"a": 11.393, "c": 13.569}, "sites": [["Ba", "8g", 0.2334, 0.7334, 0.25], ["Ge", "4b", 0, 0, 0.25], ["Sb", "8h", 0.039, 0.845, 0], ["Sb", "8h", 0.1309, 0.4126, 0], ["S", "8h", 0.2306, 0.7437, 0], ["S", "16i", 0.0192, 0.1531, 0.3492], ["S", "16i", 0.021, 0.3185, 0.1335]], "relaxed_in": "r²SCAN+rVV10", "starting_structure": "a measured one from the Crystallography Open Database"}, "ground_state": {"method": "r²SCAN+rVV10", "program": "our DFT code", "energy_above_hull_meV_per_atom": 0, "magnetic_order": "none"}, "notes_on_the_results": {"notes": ["Part of Ge 4p lies far down, among the s bands, which pull its lower mark down to −12.9 eV, and can pull its centre too, which comes out at −6.74 eV, so neither is given as a value.", "Part of Sb 5p lies far down, among the s bands, which pull its lower mark down to −12.4 eV, and can pull its centre too, which comes out at −4.42 eV, so neither is given as a value.", "The highest energy at which Ba 5p holds most of the states is −11.67 eV, and the next band begins 2.15 eV above that."]}, "run_times": {"this_property": ["Our DFT code, r²SCAN+rVV10 single point with density of states, 2 runs (68 atoms, 3×3×3 k-mesh, 100-point k-mesh for the density of states): 3.8 to 4.4 min each on 16 vCPUs (AMD EPYC).", "Of these, the runs added for the analysis of the shells (methods run: r²SCAN+rVV10) used 61 vCPU-minutes.", "Of these, the runs added for the analysis of the band edges (methods run: r²SCAN+rVV10) used 70 vCPU-minutes.", "A calculation may also rest on runs that weren't added for it."]}}